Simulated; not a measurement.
{"formula": "Bi3ScS6", "space_group": "R-3", "property": "relaxed structure and formation energy", "method": {"name": "r²SCAN+rVV10", "program": "dft", "known_error": "On compounds with a large volume per atom in our tests, it missed measured formation enthalpies by 0.06 eV per atom and volumes by 1.7% on average. Its competing phases and elements may have used one too. Put on one zero, their energies agreed within 0.13 meV per atom in nine of ten, but about one magnetic run in fifty ended in another state."}, "notes": ["A learned potential took the relaxation's first steps, and DFT finished it. No distortion of lower symmetry was looked for, except any that an order of spins or orbitals brings, so the crystal may be unstable against one.", "The values with spin–orbit coupling rest on a further run, with no atom moved. All the others leave it out. In our tests on four compounds of Pb, formation energies lay 0.12 eV per atom below measured enthalpies on average without the coupling, and 0.03 below with it.", "The hull is built from a list of measured and predicted phases of these elements, in the same method. Most of those were relaxed by a learned potential and then loosely by DFT, which in a few left the potential's cell as it was.", "In our tests the cohesive energies of 22 transition metals missed by 0.4 eV per atom on average, and a compound carries its elements' errors in proportion.", "Without spin–orbit coupling, which lowers free atoms of Tl, Pb, Bi and Po, the cohesive energy is too high.", "A label such as Sc1 counts that element's sites, in the structure's order.", "Our list of phases has no other structure of this formula, so none was compared.", "Without spin–orbit coupling, the gap in r²SCAN+rVV10 of a compound of Pb, Bi or Po can be far wider than the real one, as it is in PbTe and Bi₂Te₃.", "With spin–orbit coupling a gap in r²SCAN+rVV10 is usually too narrow, so it needn't be nearer the real one than the gap without."], "values": {"formation_energy_eV_per_atom": -0.832, "energy_above_hull_meV_per_atom": 62, "cohesive_energy_eV_per_atom": 3.86, "band_gap_eV": 1.93, "gap_is_direct": false, "least_direct_gap_eV": 1.95, "density_g_per_cm3": 5.51, "volume_Å3_per_atom": 26.04, "magnetic_order": "none", "formation_energy_with_spin_orbit_eV_per_atom": -0.731, "band_gap_with_spin_orbit_eV": 1.43, "least_direct_gap_with_spin_orbit_eV": 1.45, "dimensions_of_bonding": 3, "is_polar": false, "nearest_neighbours_Å": {"Sc–S": 2.57, "Bi–S": 2.67}, "neighbours": {"Bi": "6 S at 2.67 to 2.99 Å", "Sc1": "6 S at 2.57 Å [ScS₆ octahedron]", "Sc2": "6 S at 2.57 Å [ScS₆ octahedron, angles 86 to 94°]", "S1": "1 Sc at 2.57 Å and 3 Bi (1 at 2.67, 1 at 2.84 and 1 at 2.99 Å)", "S2": "1 Sc at 2.57 Å and 3 Bi (1 at 2.68, 1 at 2.84 and 1 at 2.97 Å)"}, "shortest_distances_of_other_pairs_Å": {"Bi–Sc": 3.85}, "lowest_mixture_of_other_formulas": [{"formula": "Bi2S3", "space_group": "Pnma", "share_of_atoms": 0.75, "formation_energy_eV_per_atom": -0.454, "structure_is_from": "the Materials Project"}, {"formula": "Sc2S3", "space_group": "Fddd", "share_of_atoms": 0.25, "formation_energy_eV_per_atom": -2.215, "structure_is_from": "the Materials Project"}], "energy_above_that_mixture_meV_per_atom": 62}, "structure": {"cell": {"a": 11.742, "c": 13.084}, "sites": [["Bi", "18f", 0.0562, 0.2656, 0.1986], ["Sc", "3a", 0, 0, 0], ["Sc", "3b", 0, 0, 0.5], ["S", "18f", 0.0297, 0.1985, 0.3957], ["S", "18f", 0.0323, 0.1896, 0.8828]], "relaxed_in": "r²SCAN+rVV10", "before_relaxation": {"source": "a calculated one from the Alexandria database", "space_group": "R-3", "cell": {"a": 11.753, "c": 13.428}, "sites": [["Bi", "18f", 0.0552, 0.2657, 0.2006], ["Sc", "3a", 0, 0, 0], ["Sc", "3b", 0, 0, 0.5], ["S", "18f", 0.0268, 0.1999, 0.3982], ["S", "18f", 0.0319, 0.1888, 0.8832]]}}, "notes_on_the_results": {"notes": ["Through its 6 S, Bi shares edges with 4 Bi and 2 Sc, and corners with 4 Bi (Bi–S–Bi 119 to 126°) and 2 Sc. Through its 6 S, each Sc shares edges with 6 Bi, and corners with 6 Bi.", "The formation energy is relative to rhombohedral Bi, hcp Sc (ferromagnetic in r²SCAN+rVV10, unlike the real metal; the moments lower that metal by about 40 meV per Sc atom) and orthorhombic S₈.", "No moments survive from a start with parallel spins.", "The band gap is indirect, from a point near k = (0.27, 0.4, 0.47) to a point near k = (0, 0, 0.58). The least direct gap lies at a point near k = (0, 0.04, 0.56). Here k is in the reciprocal axes of the conventional cell."]}, "run_times": {"relaxation_and_ground_state": ["The learned potential PET-MAD, first guess at the structure, which DFT may not use (20 atoms): 11 s on 4 vCPUs (Intel Xeon).", "r²SCAN+rVV10 single point, 2 runs (20 atoms): 7 s (3×3×3 k-mesh, spin-polarised) and 7 s (81 k-points) on 16 vCPUs (AMD EPYC).", "r²SCAN+rVV10 single point (20 atoms, 3×3×3 k-mesh): 10 s on 4 vCPUs (AMD EPYC).", "r²SCAN+rVV10 relaxation (20 atoms, 3×3×3 k-mesh, 9 steps): 19 s on 16 vCPUs (AMD EPYC).", "r²SCAN+rVV10 single point with band energies, 3 runs (20 atoms, 3×3×3 k-mesh): from 7 s (bands at 19 k-points) to 10 s (bands at 48 k-points) on 16 vCPUs (AMD EPYC), summing to 26 s.", "r²SCAN+rVV10+SOC single point with band energies, 2 runs (20 atoms, 3×3×3 k-mesh): 18 s (bands at 12 k-points) and 21 s (with a search for the band edges over many further k-points) on 16 vCPUs (AMD EPYC).", "Together these used 28 vCPU-minutes."]}}